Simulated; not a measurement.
{"formula": "Cr2B", "space_group": "I4/mcm", "property": "vacancy", "of": {"defect": "B vacancy", "charge": 0}, "method": {"name": "r²SCAN supercell, relaxed in a fixed cell", "program": "dft", "known_error": "In 25 pure metals the vacancy's energy was 0.3 eV from the measured one on average and up to 1.1 eV off; no alloy or metallic compound was checked, and of magnetic compounds only two oxides, whose O vacancies were 0.3 and 0.9 eV too high."}, "notes": ["It is in a supercell of 96 atoms that repeats every 10.2 Å.", "In the compound the chemical potential of B is at most its element's, and wherever it is lower, the vacancy costs less by as much.", "The remaining notes are on the crystal's structure and ground state.", "A real form can lie above another if it is made at high pressure or temperature. DFT can also misrank two forms, as r²SCAN puts rutile above anatase, and hcp Co above bcc.", "r²SCAN puts the magnetic metals Cr, Fe and Co too low in energy beside many of their compounds, so one that has been made can seem unstable, most of all where that element is among its competing phases."], "values": {"formation_energy_with_its_atom_put_in_its_element_eV": 2.67, "the_same_with_no_atom_moved_eV": 2.8, "element_as": "α-rhombohedral B (space group R-3m)", "change_of_net_moment_muB": 0.0}, "structure": {"cell": {"a": 5.108, "c": 4.245}, "sites": [["Cr", "8h", 0.166, 0.666, 0], ["B", "4a", 0, 0, 0.25]], "relaxed_in": "r²SCAN", "starting_structure": "a measured one from the Crystallography Open Database"}, "ground_state": {"method": "r²SCAN", "program": "dft", "energy_above_hull_meV_per_atom": 66, "magnetic_order": "none"}, "notes_on_the_results": {"notes": ["Relaxing moves the nearest atoms: 2 B by 0.07 Å outwards; 8 Cr by 0.05 Å inwards.", "A learned potential (PET-OMat) gave DFT its first guess, and found no other low minimum by pushing the atoms around this vacancy.", "The remaining notes are on the crystal's structure and ground state.", "Another structure of this formula, one from the Materials Project in space group Fddd, lies 7 meV per atom below the crystal."]}, "run_times": {"this_property": ["The learned potential PET-OMat, relaxations of a supercell with a vacancy (95 atoms, 1 defect position): 65 s on 16 vCPUs (AMD EPYC).", "r²SCAN relaxation in a fixed cell, 2 runs (16 k-points, 4 steps): 46 s (96 atoms) and 76 s (95 atoms) on 16 vCPUs (Intel Xeon).", "r²SCAN single point, 4 runs (95 atoms): from 23 s (16 k-points) to 4.5 min (200 k-points) on 16 vCPUs (Intel Xeon), summing to 9.4 min.", "r²SCAN single point (6 atoms, 3,200 k-points): 24 s on 16 vCPUs (AMD EPYC).", "r²SCAN single point (6 atoms, 256 k-points): 4 s on 4 vCPUs (AMD EPYC 9R45).", "Together these used 3.4 vCPU-hours.", "Its runs, timed or not, include those on the perfect crystal, but not any shared ones behind its element's energy."]}}